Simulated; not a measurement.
{"formula": "CuSbOS", "space_group": "P4/nmm", "property": "band gap under pressure", "method": {"name": "r²SCAN, from cells of slightly less and more volume with the shape and atoms relaxed, at 0 K", "program": "dft", "known_error": "In our tests of r²SCAN on nine mostly stiff crystals without moments, the gap's dE/d ln V was on average 1.0 eV from the measured one and its dE/dP 7 meV per GPa, though a soft crystal's error per GPa can be many times that."}, "notes": ["The slopes leave out spin–orbit coupling, which can change them.", "The remaining notes are on the crystal's structure and ground state.", "r²SCAN puts Cu's and Ag's filled d levels too high, so such a compound's gap is typically 0.6 to 1.1 eV too narrow, and can close."], "caution": "Some of these results are doubtful; see the notes after them.", "values": {"gap_slope_with_pressure_meV_per_GPa": 37.3, "gap_slope_with_log_volume_eV": -3.58, "least_direct_gap_slope_with_log_volume_eV": -6.04, "hydrostatic_bulk_modulus_GPa": 96.1}, "structure": {"origin_choice": 2, "cell": {"a": 3.757, "c": 8.593}, "sites": [["Cu", "2a", 0.75, 0.25, 0], ["Sb", "2c", 0.25, 0.25, 0.3569], ["O", "2b", 0.75, 0.25, 0.5], ["S", "2c", 0.25, 0.25, 0.8286]], "relaxed_in": "r²SCAN", "starting_structure": "a calculated one from the Open Quantum Materials Database"}, "ground_state": {"method": "r²SCAN", "program": "dft", "energy_above_hull_meV_per_atom": 116, "band_gap_eV": 0.48, "band_gap_with_spin_orbit_eV": 0.43, "magnetic_order": "none"}, "notes_on_the_results": {"notes": ["With 2% less and more volume (steps of 0.02 in ln V), and the shape and atoms relaxed, the pressure changes by +2.02 and −1.82 GPa, which is a bulk modulus of 96.1 GPa. Each 1% of volume changes a by 0.25% and c by 0.50%.", "The r²SCAN gap changes by +71 meV when squeezed and by −72 meV when stretched, so dE/d ln V is −3.58 eV and dE/dP is 37.3 meV per GPa.", "The least direct gap changes by +120 meV when squeezed and by −122 meV when stretched, so its dE/d ln V is −6.04 eV and its dE/dP is 62.9 meV per GPa.", "Its elastic constants didn't settle whether the structure is mechanically stable, and these results are for it with its symmetry kept."]}, "run_times": {"this_property": ["r²SCAN relaxation in a fixed cell, 5 runs (8 atoms, 294 k-points): from 13 s (1 step) to 27 s (3 steps) on 4 vCPUs (Intel Xeon), summing to 1.7 min.", "r²SCAN single point with band energies, 3 runs (8 atoms, bands at 28 k-points): from 7 s (196 k-points) to 13 s (192 k-points) on 4 vCPUs (Intel Xeon), summing to 33 s.", "Together these used 9.1 vCPU-minutes."]}}